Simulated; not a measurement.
{"formula": "ZnZr4S8", "space_group": "R-3m", "property": "electric field gradients and quadrupole couplings", "method": {"name": "r²SCAN", "program": "dft", "known_error": "In our tests on 74 crystals, 83 quadrupole couplings of various elements lay typically 10% from the measured ones, and within 25% four times in five, though small ones can be far off."}, "notes": ["The gradients are for atoms at rest. Vzz is the tensor's principal value of largest size. A coupling is the size of eQVzz/h, for the isotope's tabulated quadrupole moment Q (Stone, IAEA, INDC(NDS)-0833, 2021). A site's number counts its element's sites in the structure's order."], "caution": "Some of these results are doubtful; see the notes after them.", "values": {"sites": {"Zn": {"Vzz_1e21_V_per_m2": 0.24, "asymmetry": 0.0, "Vzz_axis": "along c", "isotope": "67Zn", "quadrupole_coupling_size_MHz": 0.694, "highest_NQR_line_MHz": 0.208}, "Zr1": {"Vzz_1e21_V_per_m2": -0.22, "asymmetry": 0.0, "isotope": "91Zr", "quadrupole_coupling_size_MHz": 0.947, "highest_NQR_line_MHz": 0.284}, "Zr2": {"Vzz_1e21_V_per_m2": -2.21, "asymmetry": 0.9, "isotope": "91Zr", "quadrupole_coupling_size_MHz": 9.4, "highest_NQR_line_MHz": 2.53}, "S1": {"Vzz_1e21_V_per_m2": -0.04}, "S2": {"Vzz_1e21_V_per_m2": 4.35, "asymmetry": 0.06, "isotope": "33S", "quadrupole_coupling_size_MHz": 7.3, "highest_NQR_line_MHz": 3.65}}}, "structure": {"cell": {"a": 7.248, "c": 18.587}, "sites": [["Zn", "3a", 0, 0, 0], ["Zr", "3b", 0, 0, 0.5], ["Zr", "9d", 0.5, 0, 0.5], ["S", "6c", 0, 0, 0.2458], ["S", "18h", 0.1643, 0.8357, 0.0844]], "relaxed_in": "r²SCAN", "starting_structure": "a calculated one from the Alexandria database"}, "ground_state": {"method": "r²SCAN", "program": "dft", "energy_above_hull_meV_per_atom": 88, "magnetic_order": "none"}, "notes_on_the_results": {"notes": ["At Zr1, Zr2, S1 and S2, a coarser mesh of k-points may change the gradient by up to a quarter, or by 0.04 × 10²¹ V/m² where it is small.", "At S1 the asymmetry comes out as 0.00, and 33S's coupling and highest NQR line as 0.063 and 0.031 MHz. Only Vzz is given as a value, and it shows only that the gradient is near zero, since in a metal so small a one may be mostly the k-mesh's noise.", "Where the asymmetry is near 1, Vzz's sign and axis say little."]}, "run_times": {"this_property": ["r²SCAN single point with electric field gradients (13 atoms, 9×9×9 k-mesh): 10 s on 16 vCPUs (AMD EPYC).", "r²SCAN single point with electric field gradients (13 atoms, 7×7×7 k-mesh): 24 s on 4 vCPUs (AMD EPYC).", "Together these used 4.3 vCPU-minutes."]}}